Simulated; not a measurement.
{"formula": "NaYbS2", "space_group": "R-3m", "property": "relaxed structure and ground state", "method": {"name": "r²SCAN0", "program": "dft", "in_general": "The crystal is relaxed with density functional theory in a plane-wave PAW code, using r²SCAN0, a hybrid of r²SCAN with a quarter of exact exchange, with spin. DFT starts from a learned potential's guess (PET-MAD or PET-OMat) where that lies near the starting structure, and from the starting structure too where the guess goes far. A few collinear magnetic orders are tried wherever a moment survives, and the relaxation keeps the starting symmetry unless such an order lowers it. All this is at 0 K, for perfectly ordered crystals, without zero-point energy, spin–orbit coupling, a Hubbard U or long-range dispersion forces. Here r²SCAN relaxes each crystal first and searches its magnetic orders. r²SCAN0 then relaxes it again on a coarser k-mesh, and its energy is corrected to the usual mesh by the change that r²SCAN shows between the two. In HSE06, where we tested it, that leaves an error of about 2 meV per atom in an insulator, and up to 20 in a metal. Where both functionals give a crystal no moments and a gap of over 0.15 eV, and r²SCAN shows that the coarser mesh displaces its structure, that is corrected in the same way."}, "notes": ["Yb's 4f electrons are in the valence. Functionals often place such levels poorly, and we haven't tested r²SCAN0 on them."], "caution": "Some of these results are doubtful; see the notes after them.", "values": {"volume_Å3_per_atom": 21.78, "density_g_per_cm3": 4.96, "formation_energy_eV_per_atom": -2.148, "band_gap_eV": 3.95, "least_direct_gap_eV": 3.95, "magnetic_order": "antiferromagnetic", "net_spin_moment_μB_per_formula_unit": 0.0, "largest_atomic_spin_moment_μB": 0.99}, "structure": {"cell": {"a": 3.912, "c": 19.722}, "sites": [["Na", "3a", 0, 0, 0], ["Yb", "3b", 0, 0, 0.5], ["S", "6c", 0, 0, 0.2416]], "relaxed_in": "r²SCAN0", "starting_structure": "a measured one from the Crystallography Open Database", "before_relaxation": {"space_group": "R-3m", "cell": {"a": 3.901, "c": 19.736}, "sites": [["Na", "3a", 0, 0, 0], ["Yb", "3b", 0, 0, 0.5], ["S", "6c", 0, 0, 0.2428]]}}, "measured": ["Measured at 293 K: a = 3.901 Å and c = 19.736 Å (Schleid and Lissner, European Journal of Solid State and Inorganic Chemistry 30, 829, 1993; COD 4030532). The relaxed volume is 0.5% larger. In the measured cell, the relaxed fractional coordinates put every atom within 0.03 Å of its measured place."], "notes_on_the_results": {"notes": ["Relaxed NaYbS₂: space group R-3m, 4 atoms in the primitive cell, 21.78 Å³ per atom, 4.96 g/cm³", "Neighbours: Na has 6 S at 2.89 Å [NaS₆ octahedron, angles 85 to 95°]. Yb has 6 S at 2.70 Å [YbS₆ octahedron]. S has 3 Yb at 2.70 Å and 3 Na at 2.89 Å. The shortest Na–Na distance is 3.91 Å, Yb–Yb 3.91 Å and Na–Yb 3.99 Å.", "Formation energy: −2.148 eV per atom, from bcc Na (space group Im-3m), fcc Yb (space group Fm-3m) and orthorhombic S₈ (space group Fddd).", "Magnetism: undecided, since r²SCAN0 can't rank its best parallel and opposed orders. The results here are for the one that is antiferromagnetic, with no net moment. Spins are opposed in 2/3 of the Yb–Yb pairs at 3.91 Å. The spins form (110) layers 2.0 Å apart, two up and two down. The moments within atomic spheres, whose radii are about 0.4 of each atom's shortest bond and so grow with it, are Yb ±0.99 μB. r²SCAN searched the magnetic orders from 11 collinear starts, and its best with opposed spins was then relaxed in r²SCAN0, as were parallel spins. In r²SCAN0 it lies 0.6 meV per Yb below them, which is too little to rank them. The order that can't be ranked against this one has a net moment. r²SCAN ranked the orders without a gap, which changes the couplings, so an order that wasn't tried in r²SCAN0 may lie lower. In r²SCAN itself, the best order with opposed spins lies 8.4 meV per Yb below parallel spins.", "r²SCAN0 began from r²SCAN's result, and ran on a coarser k-mesh. r²SCAN makes this crystal a metal, unlike r²SCAN0, so it can't correct the energy for that mesh, which may leave it off by a few meV per atom.", "r²SCAN had relaxed the crystal to 21.99 Å³ per atom.", "Band gap (r²SCAN0): 3.95 eV, direct. That is in the zone of the magnetic cell, which is 4 times as large as the crystal's primitive cell and folds its bands. On this structure r²SCAN has no gap."]}, "run_times": {"this_calculation": ["r²SCAN single point, 15 runs: from 6 s (4 atoms, 392 k-points, light settings) to 1.9 min (8 atoms, 196 k-points, spin-polarised, light settings) on 4 vCPUs, summing to 8.3 min.", "r²SCAN single point, 10 runs (spin-polarised): from 22 s (16 atoms, 128 k-points, light settings) to 3.2 min (16 atoms, 784 k-points) on 16 vCPUs, summing to 15 min.", "r²SCAN relaxation, 5 runs (spin-polarised): from 48 s (4 atoms, 500 k-points, 7 steps) to 6.7 min (16 atoms, 784 k-points, 4 steps) on 16 vCPUs (AMD EPYC), summing to 13 min.", "r²SCAN0 single point (16 atoms, 64 k-points, spin-polarised): 40 min on 32 vCPUs (Intel Xeon).", "r²SCAN0 single point, 2 runs (spin-polarised): 1.9 min (4 atoms, 256 k-points) and 16 min (16 atoms, 48 k-points) on 16 vCPUs (Intel Xeon).", "r²SCAN0 relaxation (4 atoms, 256 k-points, spin-polarised, 4 steps): 12 min on 16 vCPUs (Intel Xeon).", "r²SCAN0 relaxation (16 atoms, 64 k-points, spin-polarised, 4 steps): 28 min on 32 vCPUs (AMD EPYC).", "r²SCAN single point with band energies (16 atoms, 280 k-points, bands at 176 k-points, spin-polarised): 5.0 min on 16 vCPUs (Intel Xeon).", "r²SCAN0 single point with band energies (16 atoms, 48 k-points, bands at 4 k-points, spin-polarised): 22 min on 16 vCPUs (Intel Xeon).", "Together these used 59 vCPU-hours."]}}